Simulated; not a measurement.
{"formula": "Cs3AsSe4", "space_group": "Pnma", "property": "surface energy and band edges", "of": {"face": "(0 1 1)", "termination": "Se, with Cs at 0.80 Å beneath it as cut"}, "method": {"name": "r²SCAN+rVV10 on a slab, with HSE06 for the band edges that are marked so", "program": "dft", "known_error": "In our tests on ten faces, ionisation energies were on average 0.4 eV off in HSE06 and 0.8 in r²SCAN, and up to 1.1 and 1.7 too low (MgO), and seven faces' affinities 0.3 and 0.4 eV off on average, and up to 0.9 and 1.2; the surface energy is untested."}, "notes": ["The band edges are the crystal's own, and leave out the face's states in the gap.", "The slab is bare and stoichiometric. A learned potential (PET-OMat) chose its cut and starting positions, from which r²SCAN+rVV10 relaxed it, with its middle held. A reconstruction may have been missed.", "The remaining notes are on the crystal's structure and ground state.", "The gap in r²SCAN+rVV10 is typically 20 to 30% too narrow, by our tests."], "structure": {"cell": {"a": 9.973, "b": 11.903, "c": 10.132}, "sites": [["Cs", "4c", 0.1548, 0.25, 0.0959], ["Cs", "8d", 0.0389, 0.5391, 0.3018], ["As", "4c", 0.2277, 0.25, 0.5263], ["Se", "4c", 0.0143, 0.25, 0.4308], ["Se", "4c", 0.2088, 0.25, 0.7544], ["Se", "8d", 0.1606, 0.5878, 0.962]], "relaxed_in": "r²SCAN+rVV10", "starting_structure": "a calculated one from the Materials Project", "slab": {"atoms": 96, "thickness_A": 23.1, "surface_cell": {"a": 9.97, "b": 15.63, "gamma": 90.0}}}, "values": {"surface_energy_J_per_m2": 0.26, "ionisation_energy_eV": 4.9, "electron_affinity_eV": 3.11, "ionisation_energy_hse06_eV": 5.28, "electron_affinity_hse06_eV": 2.82, "gap_at_face_eV": 1.59, "filled_surface_states_above_valence_top_eV": 0.2, "tensile_surface_stress_averaged_over_directions_N_per_m": -0.1, "outer_atoms_move_out_from_slab_middle_A": {"Se": -0.14}}, "ground_state": {"method": "r²SCAN+rVV10", "program": "dft", "energy_above_hull_meV_per_atom": 0, "magnetic_order": "none"}, "notes_on_the_results": {"notes": ["The cut breaks 12.8 Cs–Se (3.66 to 4.24 Å) bonds per nm², besides 3.8 Cs–Se (4.57 Å) contacts, for the two new faces together.", "Another cut of this face gives 0.29 J/m²."]}, "run_times": {"this_property": ["The learned potential PET-OMat, first guess at the structure, which DFT may not use (32 atoms): 14 s on 4 vCPUs (AMD EPYC).", "The learned potential PET-OMat, screening and relaxations of candidate slabs, 3 runs (at most 128 atoms): from 77 s (1 face) to 10 min (13 faces) on 16 vCPUs (AMD EPYC), summing to 14 min.", "r²SCAN+rVV10 relaxation in a fixed cell, 10 runs (4 k-points, cell with vacuum): from 54 s (64 atoms, 7 steps) to 4.8 min (96 atoms, 6 steps) on 16 vCPUs, summing to 23 min.", "r²SCAN+rVV10 single point, 18 runs: from 18 s (32 atoms, 18 k-points) to 4.4 min (96 atoms, 6 k-points, cell with vacuum) on 16 vCPUs, summing to 24 min.", "r²SCAN+rVV10 single point with band energies, 5 runs (6 k-points, bands at 12 k-points, cell with vacuum): from 53 s (64 atoms) to 7.7 min (96 atoms) on 16 vCPUs, summing to 25 min.", "r²SCAN+rVV10 single point with band energies (32 atoms, 8 k-points, bands at 1 k-point): 85 s on 4 vCPUs (Intel Xeon).", "HSE06 single point with band energies (32 atoms, 4 k-points, bands at 1 k-point): 27 s on 32 vCPUs (Intel Xeon).", "HSE06 single point, 5 runs (cell with vacuum): from 1.7 min (32 atoms, 4 k-points) to 10 min (64 atoms, 4 k-points) on 16 vCPUs (Intel Xeon), summing to 33 min.", "Together these used 32 vCPU-hours.", "These runs were for 5 cuts of its faces together."]}}